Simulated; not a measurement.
{"formula": "LiEuSb", "space_group": "Pnma", "property": "plasma frequency and Fermi velocity", "method": {"name": "r²SCAN+rVV10", "program": "The DFT code and BoltzTraP2 26.3.1", "known_error": "In our tests on 28 metals, its plasma frequencies missed the measured ones by 13% in the median and were mostly too high, most of all in the magnets Fe and FeSn, at 1.7 and 2.6 times the measured."}, "notes": ["BoltzTraP2 interpolated the bands from 5628 irreducible k-points. The sums over the Fermi surface are at 300 K, without spin–orbit coupling. The plasma frequency is Drude's, unscreened. All electrons are taken to have one mean free path λ, which isn't calculated. Correlations that make electrons heavier are left out.", "These are the figures of the magnetic order that is given, and can change much with that order.", "The remaining notes are on the crystal's structure and ground state.", "r²SCAN can make the volume of a compound of divalent Eu 5% too small."], "caution": "Some of these results are doubtful; see the notes after them.", "structure": {"cell": {"a": 7.79, "b": 4.749, "c": 8.296}, "sites": [["Li", "4c", 0.164, 0.25, 0.0772], ["Eu", "4c", 0.0034, 0.25, 0.7118], ["Sb", "4c", 0.2737, 0.25, 0.4078]], "relaxed_in": "r²SCAN+rVV10", "starting_structure": "a calculated one from the Materials Project"}, "values": {"plasma_frequency_eV": 0.88, "rms_fermi_velocity_1e5_m_per_s": 2.45, "resistivity_times_mean_free_path_1e-16_ohm_m2": 166, "lowest_plasma_frequency_eV": 0.79, "highest_plasma_frequency_eV": 0.94, "resistivity_times_mean_free_path_along_best_axis_1e-16_ohm_m2": 153, "resistivity_times_mean_free_path_along_worst_axis_1e-16_ohm_m2": 186, "spin_polarisation_of_current_percent": 100}, "ground_state": {"method": "r²SCAN+rVV10", "program": "dft", "energy_above_hull_meV_per_atom": 0, "magnetic_order": "ferromagnetic"}, "notes_on_the_results": {"notes": ["The plasma frequency is 0.94 eV along b, 0.91 along c and 0.79 along a, with a root mean square of 0.88.", "The resistivity times λ is 153 × 10⁻¹⁶ Ω m² along b, 163 along c and 186 along a, with a harmonic mean of 166.", "The mean plasma frequency is 0.88 eV for the majority spin and 0.00 eV for the minority spin, which add in squares. In these sums the two spins have 0.13 and 0.00 states per eV and atom. With one relaxation time, the current's spin polarisation is 100%, in favour of the majority spin.", "r²SCAN+rVV10 puts europium's filled 4f states too high, so the real crystal may be a semiconductor, with no Fermi surface.", "In this method it has few carriers, whose number rests on a slight overlap of the bands, so these figures are only rough.", "The remaining notes are on the crystal's structure and ground state.", "r²SCAN puts europium's filled 4f states too high, which often closes a gap, and then makes its magnetic order unreliable. In that functional the crystal's electrons nearly fill whole bands, so the real one may well be a semiconductor.", "Spin–orbit coupling takes the ground state's density of states at the Fermi level from 0.15 to 0.70 per eV per atom. So large a change may come from a sharp peak, and is then unreliable.", "r²SCAN+rVV10 can choose the wrong magnetic order in a metal."]}, "run_times": {"this_property": ["r²SCAN+rVV10 single point with band energies, 27 runs (12 atoms, 512 k-points, spin-polarised): from 37 s (bands at 52 k-points) to 82 s (bands at 469 k-points) on 16 vCPUs (AMD EPYC), summing to 29 min.", "BoltzTraP2, band interpolation and Boltzmann transport, 5 runs (12 atoms, 31 bands): from 7 s (52 irreducible k-points) to 40 s (2,070 irreducible k-points) on 4 vCPUs (AMD EPYC), summing to 79 s.", "BoltzTraP2, band interpolation and Boltzmann transport (12 atoms, 31 bands, 5,628 irreducible k-points): 1.9 min on 32 vCPUs (AMD EPYC).", "Together these used 8.9 vCPU-hours."]}}